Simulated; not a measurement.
{"formula": "La3ScO6", "space_group": "R-3", "property": "refractive index and optical absorption", "method": {"name": "r²SCAN by independent particles, moved to HSE06's gap, without excitons, local fields, phonons or spin–orbit coupling", "program": "dft", "known_error": "In our tests on 54 crystals with direct gaps over 1.2 eV, it missed the refractive index measured below the gap by 3% on average, while Abbe numbers were about a quarter too high, and absorption near the edge was often only half the measured."}, "notes": ["r²SCAN misplaces the f levels of La, so the transitions from or to them are unreliable.", "The remaining notes are on the crystal's structure and ground state.", "The gap in r²SCAN is typically 20 to 30% too narrow, by our tests."], "caution": "The crystal's structure or ground state is in some doubt; see the notes after the results.", "values": {"refractive_index_at_long_wavelengths": 1.96, "electronic_permittivity": 3.84, "refractive_index_at_589_nm": 2.0, "refractive_index_at_589_nm_by_polarisation": {"across c": 2.0, "along c": 1.98}, "birefringence_at_long_wavelengths": 0.019, "birefringence_at_589_nm": 0.02, "abbe_number": 39, "onset_of_direct_absorption_at_1_per_μm_eV": 5.83, "onset_above_band_gap_eV": 0.19, "onset_of_direct_absorption_at_10_per_μm_eV": 6.01, "direct_absorption_at_589_nm_per_μm": 0, "efficiency_of_an_ideal_solar_cell_0.5_μm_thick_by_direct_absorption_percent": 0.0}, "structure": {"cell": {"a": 10.007, "c": 11.427}, "sites": [["La", "18f", 0.0406, 0.2668, 0.2045], ["Sc", "3a", 0, 0, 0], ["Sc", "3b", 0, 0, 0.5], ["O", "18f", 0.027, 0.1814, 0.8865], ["O", "18f", 0.0309, 0.2025, 0.4056]], "relaxed_in": "r²SCAN", "starting_structure": "a calculated one from the Materials Project"}, "ground_state": {"method": "r²SCAN", "program": "dft", "energy_above_hull_meV_per_atom": 44, "magnetic_order": "none"}, "notes_on_the_results": {"notes": ["Every transition is moved up by 1.12 eV, which makes the least direct gap 5.64 eV, as in HSE06. That is also its band gap.", "The transition across r²SCAN's least direct gap, at Γ, is weak: its Kane energy 2|p|²/m is 0.03 eV, as a mean over polarisations (0.00 across c and 0.09 along c). The first transition at that point whose mean Kane energy is 1 eV or more lies 0.37 eV higher.", "The polarisations' onsets lie close together: their spread, from where one reaches 1 per μm to where all do, is 0.04 eV.", "Up to 13 eV, the mean ε₂, smoothed, has peaks of 5.6 at 7.2 eV and 5.7 at 10.4 eV.", "The onsets share the error of HSE06's gap. In our tests on crystals other than halides to which it gave 4 to 6 eV, HSE06 missed 14 measured band gaps by 0.4 eV on average, nearly always too narrow, and 28 edges of absorption by as much, either way.", "The remaining notes are on the crystal's structure and ground state.", "Learned potentials relaxed some other structures of this formula and put them higher, and DFT didn't calculate them, so one may still be lower."]}, "run_times": {"this_property": ["HSE06 single point with band energies (20 atoms, 3×3×3 k-mesh, bands at 2 k-points): 88 s on 16 vCPUs (Intel Xeon).", "r²SCAN single point with independent-particle optics, 2 runs (20 atoms, 54 k-points): 19 s (1 k-point for the optics, 124 empty bands) and 16 min (150 empty bands) on 4 vCPUs (Intel Xeon).", "Together these used 91 vCPU-minutes."]}}